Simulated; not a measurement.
{"formula": "SrPtSb", "space_group": "I4_1md", "property": "optical response and colour of a metal", "method": {"name": "r²SCAN+rVV10", "program": "dft", "known_error": "In our tests on 21 metals, its reflectance near 633 nm missed the measured one by 4 percentage points in the median, but by 19 to 28 in copper, TiN and AuAl₂, and in an earlier test by 38 in VN."}, "notes": ["The spectrum is that of independent particles, without local fields or spin–orbit coupling. The free electrons' damping isn't calculated, but taken as 0.1 eV. The transitions between bands are smeared by 0.1 eV, and their lifetimes, which would smooth peaks and dips, are left out.", "A reflectance is a flat surface's at normal incidence, and the colour is that of its mirror reflection in daylight. They and ε are means over polarisations. The film is free-standing and has that mean ε, and the sunlight is AM1.5G. The sphere is far smaller than the wavelength, and a value for a range is a mean over photon energy. The dip is the lowest clear local minimum from 390 to 750 nm, and its place is only rough.", "The lowest plasmon is taken as the first energy at which ε₁ rises through zero with an ε₂ under 2, or under 5 if that zero is sharp. The strongest peak of energy loss can lie far higher."], "values": {"unscreened_plasma_energy_of_free_electrons_eV": 3.66, "least_unscreened_plasma_energy_over_polarisations_eV": 3.39, "polarisation_of_plasmon_and_onset": "across c", "lowest_plasmon_eV": 1.18, "interband_onset_eV": null, "width_of_clear_window_above_plasmon_eV": 0.0, "reflectance_percent": {"450 nm": 38, "550 nm": 43, "633 nm": 41, "650 nm": 41}, "permittivity_at_633_nm": {"ε1": -2.6, "ε2": 14}, "dip_in_reflectance": {"wavelength_nm": 640, "reflectance_percent": 41}, "interband_ε2": {"0.5 eV": 35, "0.75 eV": 14, "1 eV": 15, "1.25 eV": 7.4, "1.5 eV": 16, "2 eV": 13, "3 eV": 8.3, "5 eV": 6.3}, "plasmonic_quality_−ε1/ε2_at_633_nm": 0.18, "colour_CIELAB": {"L*": 71, "a*": 0, "b*": 6, "C*": 6}, "sunlight_absorbed_by_an_opaque_piece_percent": 53, "daylight_through_a_10_nm_film_percent": 47, "width_of_hyperbolic_range_eV": 0.06, "absorption_of_a_small_sphere_in_water_um2_per_um3": {"400 to 700 nm": 21, "700 to 1350 nm": 11}, "mean_interband_ε2_from_800_to_2500_nm": 15}, "structure": {"cell": {"a": 4.476, "c": 15.806}, "sites": [["Sr", "4a", 0, 0, 0], ["Pt", "4a", 0, 0, 0.4184], ["Sb", "4a", 0, 0, 0.5832]], "relaxed_in": "r²SCAN+rVV10", "starting_structure": "a calculated one from the Alexandria database"}, "ground_state": {"method": "r²SCAN+rVV10", "program": "dft", "energy_above_hull_meV_per_atom": 0, "magnetic_order": "none"}, "notes_on_the_results": {"notes": ["The free electrons' plasma energy is 3.66 eV (3.8 across c and 3.4 along c). The plasmon is given for light polarised across c, where the crystal conducts best. With the transitions between bands, the lowest plasmon lies at 1.18 eV, where that polarisation's ε₁ rises through zero and ε₂, with the free electrons' part, is 4.9. With such a loss a zero counts only if its width is under a fifth of its energy, and this one's width is 0.20 eV, which depends on the assumed damping. By axis, the lowest plasmons are: 1.18 eV across c and none under 8 eV (a zero at 1.22 eV is too damped) along c.", "Up to 8 eV, the mean ε₂ of the transitions between bands has local peaks of 17 at 1.6 eV, 8.4 at 3.2 eV and 6.2 at 4.9 eV. For light polarised across c, the ε₂ of the transitions between bands is already over 1 at 0.3 eV, the lowest energy that is looked at, so no onset is given. It is over 1 at the plasmon, so no clear window, in which it would stay under 1, opens there.", "At 633 nm, by axis, ε is 2.4 + 5.7i across c and −13 + 31i along c. Depending on the polarisation, it reflects 27% across c and 68% along c, a contrast of 42 points by the unrounded values.", "Between 0.5 and 5 eV, a small sphere of it in water absorbs with its most prominent peak at 3.96 eV, where its cross-section for each volume is 48 μm² per μm³ and ε is 0.51 + 5.2i for the polarisation that absorbs most. The sphere's plasmon needs ε₁ near −3.5 and a small ε₂.", "From 2.50 eV to 2.56 eV the crystal is hyperbolic: ε₁ is negative for one polarisation and positive for another, and in both larger in size than ε₂. The loss matters least at 2.53 eV, where ε is 5.2 + 4.8i across c and −6.0 + 5.5i along c. Its lower end is set by the positive ε₁, and just beyond it ε is 4.8 + 4.9i across c. Its upper end is set by the negative ε₁, and just beyond it ε is −5.3 + 5.4i along c."]}, "run_times": {"this_property": ["r²SCAN+rVV10 single point with independent-particle optics (6 atoms, 400 k-points, 200-point k-mesh for the optics, 108 bands, k·p interpolation between the k-points): 58 s on 4 vCPUs (AMD EPYC)."]}}